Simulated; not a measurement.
{"formula": "Ca2MnAlSe5", "space_group": "Cmc2_1", "property": "lattice thermal conductivity", "of": {"temperature_K": 300}, "method": {"name": "the phonons' Boltzmann equation with three-phonon, four-phonon and isotope scattering but none by electrons or spins, and wave-like tunnelling between branches, on forces from r²SCAN", "program": "The DFT code, phono3py 4.13 and FourPhonon 1.3, with our own scripts for the force constants", "known_error": "In our test on six metals, against the lattice's part in published calculations that have the electrons' scattering, three came within 15% and three were about 2 to 4 times too high, and four carbides and nitrides that we checked for their high values were 4 to 9 times too high."}, "notes": ["The crystal is taken as perfectly ordered, and any mixing of its elements on one kind of site, as in a solid solution, would usually lower the conductivity, and greatly if their masses differ widely.", "The conductivity is a mean over directions, for the perfect lattice as it is at 0 K, whether or not that survives to this temperature.", "The force constants were fitted to the forces in 78 randomly displaced supercells, without the long-range forces of Born charges, which need a gap.", "The forces are those of the ferromagnetic state that was calculated, at 0 K. Heat that the spins carry is left out, and so is their scattering of phonons. That scattering would lower the lattice's part, above all where the spins are disordered.", "In r²SCAN the crystal has no gap, or one of under 0.1 eV. Heat that electrons carry, which is most of a good metal's, is left out, and so is their scattering of phonons. In our test, InAs, InSb and black phosphorus, whose calculated gaps are under 0.1 eV, came within 13% of their measured conductivities. Cu, TiC and θ-TaN came within 15% of the lattice's part in published calculations that have that scattering, but W was 4 times as high. Al was about 2 to 3.5 times as high as published even without it. TiN, HfN, TaC and NbC, which were checked for their high values, were 4 to 9 times as high as published lattice parts.", "The strongest bonds set the cubic forces' share, which says little of a loosely held atom.", "The carriers' medians are weighted by the heat that each mode carries, and that of the free path needn't be the product of the other two. These medians follow whichever modes still carry the heat, so more scattering can raise them.", "The carriers' speed along a direction is only its part that way, and the figures that name no direction are of the mean.", "Branches are counted from the lowest at each wavevector.", "The phonons' mesh has 390 wavevectors, and a listed mode's share of the heat is that of all its equivalent wavevectors together. The modes nearest Γ also stand for the longer waves that the mesh misses, so their shares, and those of the lowest frequencies, depend on the mesh.", "Tunnelling between branches is in the conductivity, and is left out of the shares of the heat and of the medians.", "An element's sites are numbered in the order in which the structure lists them.", "The heat capacity and the diffusivity too are the vibrations' alone.", "The supercells' electrons are smeared by 0.2 eV, which weakens any anomaly that comes from the Fermi surface.", "Wavevectors q are in the reciprocal axes of the conventional cell.", "The remaining notes are on the crystal's structure and ground state.", "Without a U, r²SCAN can turn an insulating sulfide or selenide with moments into a metal, as r²SCAN did GaV₄S₈ in our tests, though most such metals had no gap in HSE06 either.", "r²SCAN can give a metal moments that are too large, or that the real one lacks, and can choose the wrong order."], "structure": {"cell": {"a": 3.89, "b": 17.545, "c": 12.613}, "sites": [["Ca", "4a", 0, 0.0999, 0], ["Ca", "4a", 0, 0.1263, 0.3391], ["Mn", "4a", 0, 0.2238, 0.6092], ["Al", "4a", 0, 0.4284, 0.2123], ["Se", "4a", 0, 0.0581, 0.6011], ["Se", "4a", 0, 0.2704, 0.9708], ["Se", "4a", 0, 0.2938, 0.2447], ["Se", "4a", 0, 0.3673, 0.6599], ["Se", "4a", 0, 0.4924, 0.3751]], "relaxed_in": "r²SCAN", "starting_structure": "a calculated one from the Alexandria database"}, "values": {"conductivity_W_per_m_K": 1.1, "conductivity_by_axis_W_per_m_K": {"a": 1.9, "b": 0.62, "c": 0.76}, "isotopically_pure_conductivity_W_per_m_K": 1.1, "conductivity_in_100_nm_grains_W_per_m_K": 0.96, "conductivity_by_axis_within_one_100_nm_grain_W_per_m_K": {"a": 1.7, "b": 0.55, "c": 0.63}, "frequency_below_which_heat_is_carried_in_100_nm_grains_cm-1": {"50%": 54, "90%": 140}, "percent_of_heat_by_the_lowest_three_branches_in_100_nm_grains": 41, "lattice_thermal_diffusivity_mm2_per_s": 0.67, "isochoric_heat_capacity_MJ_per_m3_K": 1.63, "heat_carriers": {"median_free_path_nm": 5.3, "median_speed_km_per_s": 1.7, "median_lifetime_ps": 3.4, "percent_of_heat_capacity_that_carries_half_the_heat": 1.8}, "heat_carriers_along_the_best_direction": {"median_speed_km_per_s": 1.3, "median_lifetime_ps": 2.6, "percent_of_heat_capacity_that_carries_half_the_heat": 2.5}, "heat_carriers_along_the_worst_direction": {"median_speed_km_per_s": 1.2, "median_lifetime_ps": 3.7, "percent_of_heat_capacity_that_carries_half_the_heat": 0.46}, "frequency_below_which_heat_is_carried_cm-1": {"50%": 46, "90%": 131}, "percent_of_heat_by_frequency_cm-1": {"0 to 25": 25, "25 to 50": 28, "50 to 75": 18, "75 to 100": 11, "100 to 125": 7, "125 to 150": 3, "150 to 175": 1, "175 to 200": 1, "200 to 225": 2, "over 225": 3}, "percent_of_heat_by_branch": {"1": 16, "2": 18, "3": 14, "4": 9, "5": 5, "6": 3, "7 to 54": 35}, "modes_that_carry_the_most_heat": [{"branch": 2, "at": "q = (1/13, 0, 1/5)", "equivalent_wavevectors": 4, "frequency_cm-1": 20, "speed_km_per_s": 2.3, "lifetime_ps": 28, "percent_of_heat": 2.9}, {"branch": 3, "at": "q = (0, 0, 1/5)", "equivalent_wavevectors": 2, "frequency_cm-1": 20, "speed_km_per_s": 3.6, "lifetime_ps": 24, "percent_of_heat": 2.8}, {"branch": 3, "at": "q = (1/13, 0, 0)", "equivalent_wavevectors": 2, "frequency_cm-1": 31, "speed_km_per_s": 4.3, "lifetime_ps": 12, "percent_of_heat": 2.6}, {"branch": 1, "at": "q = (1/13, 0, 0)", "equivalent_wavevectors": 2, "frequency_cm-1": 16, "speed_km_per_s": 2.4, "lifetime_ps": 36, "percent_of_heat": 2.6}, {"branch": 2, "at": "q = (0, 1/3, 0)", "equivalent_wavevectors": 2, "frequency_cm-1": 15, "speed_km_per_s": 2.3, "lifetime_ps": 39, "percent_of_heat": 2.5}, {"branch": 4, "at": "q = (1/13, 1/3, 1/5)", "equivalent_wavevectors": 8, "frequency_cm-1": 43, "speed_km_per_s": 3.3, "lifetime_ps": 5.8, "percent_of_heat": 2.2}, {"branch": 1, "at": "q = (1/13, 0, 1/5)", "equivalent_wavevectors": 4, "frequency_cm-1": 19, "speed_km_per_s": 2.2, "lifetime_ps": 23, "percent_of_heat": 2.1}, {"branch": 1, "at": "q = (0, 0, 1/5)", "equivalent_wavevectors": 2, "frequency_cm-1": 11, "speed_km_per_s": 2.0, "lifetime_ps": 47, "percent_of_heat": 1.8}], "heat_capacity_weighted_anharmonic_linewidth_percent_of_frequency": 3.8, "cubic_forces_at_classical_thermal_displacements_percent_of_harmonic": 21, "four_phonon_percent_of_heat_carrying_phonons_scattering": 11, "tunnelling_percent_of_conductivity": 22}, "ground_state": {"method": "r²SCAN", "program": "dft", "energy_above_hull_meV_per_atom": 70, "magnetic_order": "ferromagnetic"}, "notes_on_the_results": {"notes": ["The conductivity would be 11% higher without four-phonon scattering, and 3% lower in the relaxation-time approximation.", "Our own correction for the longest sound waves, which phono3py's mesh samples poorly, gives 9% of the conductivity.", "The grains' walls are taken to scatter every phonon. The conductivity in grains includes 0.24 W/(m K) of tunnelling, which was calculated again with the walls' scattering added to the modes' widths. The values by axis within one grain include tunnelling.", "Tunnelling isn't calculated again for the mean values without four-phonon scattering and with one isotope of each element, but is held at 0.24 W/(m K).", "By the fitted force constants, the lowest optical mode at Γ is 36 cm⁻¹, with 70% of its kinetic energy on Se (21% on Se4 and 14% on Se1), 14% on Mn and 12% on Ca; and the lowest mode of the waves that double the cell, at q = (0, 0, 1/2), is 25 cm⁻¹, moving the atoms mostly along b, with 71% of its kinetic energy on Se (16% on Se1 and 15% on Se4), 14% on Ca and 10% on Mn. Under 40 cm⁻¹ the fit can be off by tens of cm⁻¹, and can hide a weak instability. A mode can be low because its atoms are heavy, so these shares needn't show which atom is held most loosely.", "A separate calculation of its harmonic spectrum, by frozen waves, found no imaginary mode at its own wavevectors."]}, "run_times": {"this_property": ["Drawing of randomly displaced supercells: 2 s on 4 vCPUs (AMD EPYC).", "r²SCAN single point, 82 runs (spin-polarised): from 44 s (54 atoms, 14 k-points) to 5.0 min (90 atoms, 12 k-points) on 16 vCPUs, summing to 2.3 h.", "phono3py and FourPhonon, phonon Boltzmann transport with three-phonon scattering and randomly sampled four-phonon processes, after a fit of force constants to given forces (18 atoms, 390 three-phonon q-points): 3.9 min on 16 vCPUs (Intel Xeon).", "Together these used 37 vCPU-hours."]}}